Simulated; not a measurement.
{"formula": "YPdBi", "space_group": "F-43m", "property": "infrared spectrum", "method": {"name": "r²SCAN, from the harmonic vibrations at Γ and the Born charges", "program": "dft", "known_error": "In our tests of r²SCAN on 200 measured infrared and Raman lines of 41 crystals, half of the frequencies were within 1.6% and nine in ten within 7%, soft ones worst, but no intensity was compared with a measurement."}, "notes": ["By symmetry, the optical modes are 2T2, seen in both Raman and infrared spectra.", "The remaining notes are on the crystal's structure and ground state.", "The ground state's two gaps alone don't show whether spin–orbit coupling has inverted the bands.", "Without spin–orbit coupling, the gap in r²SCAN of a compound of Pb, Bi or Po can be far wider than the real one, as it is in PbTe and Bi₂Te₃.", "With spin–orbit coupling a gap in r²SCAN is usually too narrow, unless the bands are inverted, so it needn't be nearer the real one than the gap without."], "caution": "Some of these results are doubtful; see the notes after them.", "structure": {"cell": {"a": 6.686}, "sites": [["Y", "4a", 0, 0, 0], ["Pd", "4c", 0.25, 0.25, 0.25], ["Bi", "4b", 0.5, 0.5, 0.5]], "relaxed_in": "r²SCAN", "starting_structure": "a calculated one from the Materials Project"}, "values": {"infrared_active_lines": 2, "strongest_line_cm-1": null}, "ground_state": {"method": "r²SCAN", "program": "dft", "energy_above_hull_meV_per_atom": 0, "magnetic_order": "none"}, "notes_on_the_results": {"notes": ["In r²SCAN the least direct gap is only 0.18 eV, which is too small for us to rely on the response to a field. So the spectrum's numbers are only as calculated, and none but the number of lines counts as a value.", "The Born charges, as means over directions and each element's atoms, are 2.40 for Y, −1.53 for Pd and −0.87 for Bi. A flat surface's strongest phonon polariton, at which the permittivity is −1, lies at 166 cm⁻¹.", "The highest longitudinal wave lies at 166 cm⁻¹.", "The lines are at their harmonic, transverse frequencies. Stability away from Γ wasn't calculated. Intensities are areas, averaged over directions and for a mole of the formula as it's written. A relative one has the largest as 100. Only the main shares of the kinetic energy are given. A line with no motion named may still stretch bonds.", "Spin–orbit coupling more than halves the gap in r²SCAN, so these values, which leave it out, may be far off."]}, "run_times": {"this_property": ["r²SCAN DFPT Γ-point phonons, permittivity and Born charges with their ground state (3 atoms, 8×8×8 k-mesh, 13×13×13 k-mesh for the density and further k-points of its own for the field's response): 44 s on 4 vCPUs (AMD EPYC)."]}}